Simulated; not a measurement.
{"formula": "LiAg2CuCl4", "space_group": "Pmn2_1", "property": "refractive index and optical absorption", "method": {"name": "r²SCAN by independent particles, moved to HSE06's gap, without excitons, local fields, phonons or spin–orbit coupling", "program": "dft", "known_error": "In our tests on 54 crystals with direct gaps over 1.2 eV, it missed the refractive index measured below the gap by 3% on average, while Abbe numbers were about a quarter too high, and absorption near the edge was often only half the measured."}, "notes": ["The onsets share the error of HSE06's gap. In our tests on 80 compounds of Cu or Ag, HSE06 missed the measured gap by 0.35 eV on average, and was usually too narrow.", "The remaining notes are on the crystal's structure and ground state.", "r²SCAN binds monovalent Cu in halides too weakly against divalent Cu and the metal, by 0.3 to 0.5 eV for each Cu atom in our tests against measurement. So it makes the real CuCl, CuBr and CuI unstable, and halides with less Cu too stable.", "r²SCAN puts Cu's and Ag's filled d levels too high, so such a compound's gap is typically 1 to 2 eV too narrow, and can close."], "caution": "Some of these results are doubtful; see the notes after them.", "values": {"refractive_index_at_long_wavelengths": 1.81, "electronic_permittivity": 3.28, "refractive_index_at_589_nm": 1.86, "refractive_index_at_589_nm_by_polarisation": {"along a": 1.83, "along b": 1.87, "along c": 1.87}, "birefringence_at_long_wavelengths": 0.032, "birefringence_at_589_nm": 0.039, "abbe_number": 18, "onset_of_direct_absorption_at_1_per_μm_eV": 2.85, "onset_above_band_gap_eV": 0.06, "onset_of_direct_absorption_at_10_per_μm_eV": 5.0, "direct_absorption_at_589_nm_per_μm": 0, "efficiency_of_an_ideal_solar_cell_0.5_μm_thick_by_direct_absorption_percent": 6.1}, "structure": {"cell": {"a": 7.771, "b": 7.115, "c": 6.631}, "sites": [["Li", "2a", 0, 0.1642, 0], ["Ag", "4b", 0.247, 0.6775, 0.0155], ["Cu", "2a", 0, 0.8391, 0.4969], ["Cl", "2a", 0, 0.1334, 0.354], ["Cl", "2a", 0, 0.8662, 0.8465], ["Cl", "4b", 0.246, 0.673, 0.4038]], "relaxed_in": "r²SCAN", "starting_structure": "a calculated one from the Alexandria database"}, "ground_state": {"method": "r²SCAN", "program": "dft", "energy_above_hull_meV_per_atom": 39, "magnetic_order": "none"}, "notes_on_the_results": {"notes": ["Every transition is moved up by 1.44 eV, which makes the least direct gap 2.79 eV, as in HSE06. That is also its band gap.", "The transition across r²SCAN's least direct gap, at Γ, is weak: its Kane energy 2|p|²/m is 0.25 eV, as a mean over polarisations (0.00 along a, 0.75 along b and 0.00 along c). No transition at that point up to 3.0 eV higher has a mean Kane energy of 1 eV.", "The polarisations' onsets lie close together: their spread, from where one reaches 1 per μm to where all do, is 0.06 eV.", "Up to 10 eV, the mean ε₂, smoothed by 0.1 eV, has a peak of 5.4 at 9.6 eV.", "Sunlight (AM1.5G) offers 3.2 mA/cm² above the band gap of 2.79 eV, of which a film 500 nm thick on a mirror, with no reflection at its front, absorbs 2.7. With only the radiative loss of a perfect absorber with that gap, a film's efficiency would be 6.1%. That is as uncertain as the absorption near the edge.", "The shift exceeds the gap that it corrects, so the strength of the absorption near the edge is uncertain."]}, "run_times": {"this_property": ["HSE06 single point with band energies (16 atoms, 54 k-points, bands at 7 k-points): 95 s on 16 vCPUs (Intel Xeon).", "r²SCAN single point with independent-particle optics (16 atoms, 48 k-points, 24-point k-mesh for the optics, 157 bands, k·p interpolation between the k-points): 2.5 min on 4 vCPUs (Intel Xeon).", "r²SCAN single point with independent-particle optics (16 atoms, 48 k-points, 1 k-point for the optics, 24 empty bands): 66 s on 4 vCPUs (Intel Xeon).", "Together these used 40 vCPU-minutes."]}}